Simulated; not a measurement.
{"formula": "AgHgRhF6", "space_group": "P-31c", "property": "spin–orbit splittings at the band edges", "method": {"name": "r²SCAN with spin–orbit coupling", "program": "dft", "known_error": "In our tests on 11 semiconductors with no atom heavier than tellurium, r²SCAN's split-off energies were typically 5% under the measured ones (in Carrier and Wei, arXiv:cond-mat/0403409), while its gaps are usually too narrow, and its spin splittings have had only one test against measurement (Sakano et al., arXiv:1205.3005)."}, "notes": ["The bands, and so the gap, were made self-consistent with spin–orbit coupling, with no atom moved.", "The crystal has an inversion, which with time reversal keeps every level twofold, so no band's spins are split.", "The remaining notes are on the crystal's structure and ground state.", "r²SCAN puts Cu's and Ag's filled d levels too high, so such a compound's gap is typically 1 to 2 eV too narrow, and can close."], "values": {"r²SCAN_gap_without_the_coupling_eV": 1.08, "r²SCAN_gap_with_the_coupling_eV": 1.03, "valence_top_at": "Γ", "conduction_bottom_at": "Γ", "valence_spin_splitting_meV": 0, "valence_spin_splitting_coefficient_α_eV_Å": 0, "conduction_spin_splitting_meV": 0, "conduction_spin_splitting_coefficient_α_eV_Å": 0}, "structure": {"cell": {"a": 5.876, "c": 8.866}, "sites": [["Ag", "2b", 0, 0, 0], ["Hg", "2c", "1/3", "2/3", 0.25], ["Rh", "2d", "2/3", "1/3", 0.25], ["F", "12i", 0.0448, 0.3821, 0.6326]], "relaxed_in": "r²SCAN", "starting_structure": "a calculated one from the Alexandria database"}, "ground_state": {"method": "r²SCAN", "program": "dft", "energy_above_hull_meV_per_atom": 15, "magnetic_order": "none"}, "notes_on_the_results": {"notes": ["Without the coupling, neither edge is a threefold level that lies clear of the other bands, so no split-off energy is given."]}, "run_times": {"this_property": ["r²SCAN+SOC single point with band energies (18 atoms, 48 k-points, with a search for the band edges over many further k-points): 16 s on 16 vCPUs (Intel Xeon)."]}}